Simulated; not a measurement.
{"formula": "ZrTi5Mn4", "space_group": "P4/mmm", "property": "magnetic moments under pressure", "method": {"name": "r²SCAN, from cells of slightly less and more volume with the shape and atoms relaxed, at 0 K", "program": "dft", "known_error": "In our tests of r²SCAN on three strongly magnetic metals, the net moment's fall with pressure was within 12% of the measured one in two of them, but three times too small in YFe₂, and in 29 crystals whose d ln m/d ln V was 1 or more, another meta-GGA found no magnetic order in half, and typically differed by a factor of two in the rest."}, "notes": ["r²SCAN can give V, Cr or Mn moments that are too large, or that the real metal lacks, and may then make it far too soft. In one test, on ten metals in which a third or more of the atoms were of those elements and had at least 1 μB, three bulk moduli were 24 to 43% below the measured ones, and the rest within 18%.", "The remaining notes are on the crystal's structure and ground state.", "r²SCAN can give a metal moments that are too large, or that the real one lacks, and can choose the wrong order."], "caution": "Some of these results are doubtful; see the notes after them.", "values": {"log_moment_slope_with_log_volume": 5.83, "hydrostatic_bulk_modulus_GPa": 94.1}, "structure": {"cell": {"a": 3.021, "c": 16.373}, "sites": [["Zr", "1a", 0, 0, 0], ["Ti", "1d", 0.5, 0.5, 0.5], ["Ti", "2h", 0.5, 0.5, 0.1369], ["Ti", "2h", 0.5, 0.5, 0.3115], ["Mn", "2g", 0, 0, 0.2215], ["Mn", "2g", 0, 0, 0.4078]], "relaxed_in": "r²SCAN", "starting_structure": "a calculated one from the Alexandria database"}, "ground_state": {"method": "r²SCAN", "program": "dft", "energy_above_hull_meV_per_atom": 30, "magnetic_order": "ferrimagnetic", "kind_of_order_is_decided_in_this_method": false}, "notes_on_the_results": {"notes": ["With 2% less and more volume (steps of 0.02 in ln V), and the shape and atoms relaxed, in the same magnetic order, the pressure changes by +2.04 and −1.73 GPa, which is a bulk modulus of 94.1 GPa. Each 1% of volume changes a by 0.32% and c by 0.36%.", "The integral of the spin density's size, which is 1.12 μB per atom, changes by −11.29% when squeezed and by +12.02% when stretched, so d ln m/d ln V is 5.83. The net moment changes by −0.188 and +0.240 μB per formula unit.", "Its elastic constants didn't settle whether the structure is mechanically stable, and these results are for it with its symmetry kept.", "The remaining notes are on the crystal's structure and ground state.", "The magnetic order is undecided, since the lowest states are too close to rank with confidence."]}, "run_times": {"this_property": ["r²SCAN relaxation in a fixed cell, 7 runs (10 atoms, 576 k-points, spin-polarised): from 24 s (2 steps) to 46 s (4 steps) on 16 vCPUs (AMD EPYC), summing to 4.1 min."]}}